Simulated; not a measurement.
{"formula": "CuNpF6", "space_group": "P-1", "property": "Bader charges", "method": {"name": "r²SCAN+U (U = 1 eV on Np), with Bader's analysis of the density", "program": "our DFT code", "known_error": "In our tests on over 100 crystals, our DFT code's and VASP's mean charges of an element differed by 0.01 e in the median, and by about 0.3 e at most, in perchlorates, where our DFT code's match a calculation with all the electrons."}, "notes": ["A Bader charge is not an oxidation state: in a salt it's usually smaller, and in an alloy it also counts how the atoms share the space.", "Our own script averages the atoms' charges, and gives any maximum of the density on a bond between two like atoms of a non-metal or metalloid to those atoms.", "The values leave out spin–orbit coupling.", "The remaining notes are on the crystal's structure and ground state.", "The ground state's moments on neptunium are the spins alone, without the orbital moments that spin–orbit coupling brings. The real moments on neptunium, and their order, may be quite different, or they may vanish.", "r²SCAN+U can choose the wrong magnetic order, or give one to a crystal that really has none."], "caution": "The crystal's structure or ground state is in some doubt; see the notes after the results.", "structure": {"cell": {"a": 5.147, "b": 5.229, "c": 5.663, "alpha": 89.81, "beta": 64.19, "gamma": 63.02}, "sites": [["Cu", "1a", 0, 0, 0], ["Np", "1g", 0, 0.5, 0.5], ["F", "2i", 0.1293, 0.0993, 0.2411], ["F", "2i", 0.1464, 0.2293, 0.7678], ["F", "2i", 0.4993, 0.6, 0.7442]], "relaxed_in": "r²SCAN+U (U = 1 eV on Np)", "starting_structure": "a calculated one from the Open Quantum Materials Database"}, "values": {"mean_charges_e": {"Cu": 1.46, "Np": 2.84, "F": -0.72}, "mean_basin_volumes_Å3": {"Cu": 8.8, "Np": 16.8, "F": 15.5}}, "ground_state": {"method": "r²SCAN+U", "program": "our DFT code", "energy_above_hull_meV_per_atom": 56, "magnetic_order": "ferrimagnetic"}, "notes_on_the_results": {"notes": ["The remaining notes are on the crystal's structure and ground state.", "The crystal's relaxation began in space group R-3 with 8 atoms in the primitive cell, and didn't keep that symmetry.", "The crystal has moments on Cu, which has no U, and in our tests on such compounds the gap in r²SCAN+U was typically a third of HSE06's."]}, "run_times": {"this_property": ["Our DFT code, r²SCAN+U single point with Bader charges (8 atoms, 336 k-points, spin-polarised): 77 s on 16 vCPUs (Intel Xeon)."]}}